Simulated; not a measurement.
{"formula": "Zn2PuBr8", "space_group": "C2/m", "property": "band gap", "method": {"name": "HSE06, without phonons or spin–orbit coupling", "program": "dft", "known_error": "We have no test on such magnets, and in our tests on four magnetic dioxides of actinides HSE06 missed the measured gap by 0.3 eV on average."}, "notes": ["Whether the gap is direct is judged in the zone of the magnetic cell, which is twice as large as the crystal's primitive cell and folds its bands.", "HSE06 with spin–orbit coupling isn't set up here for magnets.", "Spin–orbit coupling, which is left out, splits a partly filled f shell, and may change this gap markedly.", "The remaining notes are on the crystal's structure and ground state.", "A partly filled 5f shell has several states in r²SCAN, and a calculation can end in one that is up to 0.1 eV per atom above the lowest, with another gap and another ranking of the magnetic orders.", "r²SCAN puts the filled 5f levels of plutonium too high and the empty ones too low, so the real gap may be much wider than r²SCAN's, as it was by 1.5 to 2 eV in our tests of three dioxides.", "The ground state's two gaps alone don't show whether spin–orbit coupling has inverted the bands.", "r²SCAN+rVV10 can choose the wrong magnetic order, or give one to a crystal that really has none."], "caution": "The crystal's structure or ground state is in some doubt; see the notes after the results.", "structure": {"cell": {"a": 13.542, "b": 7.832, "c": 6.501, "beta": 92.99}, "sites": [["Zn", "4i", 0.1854, 0, 0.6253], ["Pu", "2a", 0, 0, 0], ["Br", "4i", 0.1739, 0, 0.2466], ["Br", "4i", 0.3487, 0, 0.7353], ["Br", "8j", 0.0828, 0.2377, 0.7427]], "relaxed_in": "r²SCAN+rVV10", "starting_structure": "a calculated one from the Alexandria database"}, "values": {"band_gap_eV": 1.08, "gap_type": "direct", "least_direct_gap_eV": 1.08, "band_gap_with_spin_orbit_eV": null}, "ground_state": {"method": "r²SCAN+rVV10", "program": "dft", "energy_above_hull_meV_per_atom": 77, "band_gap_eV": 0.25, "band_gap_with_spin_orbit_eV": 0.39, "magnetic_order": "antiferromagnetic", "kind_of_order_is_decided_in_this_method": false}, "notes_on_the_results": {"notes": ["The remaining notes are on the crystal's structure and ground state.", "The ground state's moments on plutonium are the spins alone, without the orbital moments that spin–orbit coupling brings. The real moments on plutonium, and their order, may be quite different, or they may vanish.", "The magnetic order is undecided, since the lowest states are too close to rank with confidence."]}, "run_times": {"this_property": ["HSE06 single point with band energies, 2 runs (22 atoms, 18 k-points, bands at 7 k-points, spin-polarised): 25 to 28 min each on 32 vCPUs (Intel Xeon).", "PBEsol+U single point, 2 runs (22 atoms, 4 k-points, spin-polarised): 30 to 47 s each on 4 vCPUs (Intel Xeon).", "PBEsol+U search for the lowest filling of the orbitals (22 atoms, 4 k-points, spin-polarised, light settings): 2.0 min on 4 vCPUs (Intel Xeon).", "Together these used 29 vCPU-hours."]}}